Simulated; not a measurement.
{"formula": "AuInS", "space_group": "P2_1/c", "property": "point defect", "of": {"defect": "In vacancy"}, "method": {"name": "r²SCAN supercell at one k-point, searched from several starting structures in PBEsol, corrected for its size, and set against HSE06's band edges", "program": "VASP 6.6.1, with our DFT code for the band edges and the permittivity, and pydefect 0.10.1 for the correction"}, "notes": ["Charges from +1 to −1 were calculated, in a supercell of 48 atoms whose images lie 9.9 Å apart. There, at one mean-value k-point, away from Γ, VASP relaxed seven defect structures with PBEsol, and then, with r²SCAN, the best at each charge that the defect held. A relaxation stops, often at its first step in the second functional, once it is predicted to gain under 4 meV more in the first or 8 meV in the second, and that gain is counted. One that runs out of steps may have up to 50 meV left. The size correction (after Kumagai and Oba) uses a static permittivity of 12 to 25 by axis.", "The remaining notes are on the crystal's structure and ground state.", "The gap in r²SCAN is typically 20 to 30% too narrow, by our tests."], "caution": "Some of these results are doubtful; see the notes after them.", "structure": {"cell": {"a": 6.608, "b": 6.419, "c": 7.206, "beta": 114.58}, "sites": [["Au", "4e", 0.2342, 0.2417, 0.2561], ["In", "4e", 0.3674, 0.6139, 0.1963], ["S", "4e", 0.1397, 0.6263, 0.8017]], "relaxed_in": "r²SCAN", "starting_structure": "a calculated one from the Alexandria database"}, "values": {"host_band_gap_eV": 1.39, "stable_charges": null, "transition_levels": [{"charges": "+1/0", "above_valence_band_eV": 0.3, "below_conduction_band_eV": 1.08}, {"charges": "0/-1", "above_valence_band_eV": null, "below_conduction_band_eV": null}], "formation_energy_with_fermi_level_at_valence_band_top_eV": {"+1": 3.28, "0": 3.58, "-1": 4.52}, "formation_energy_with_fermi_level_in_mid_gap_eV": null, "growth_for_these_energies": {"favours_the_defect": "most", "chemical_potentials_from_elements_at_0_K_eV": {"In": -0.56}, "in_equilibrium_with": ["the phases into which the crystal would decompose, in its place", "solid AuIn from our own calculations", "solid Au₁₀In₃ from the Materials Project"]}, "unpaired_electrons": {"+1": 0, "0": 1, "-1": 0}}, "ground_state": {"method": "r²SCAN", "program": "our DFT code", "energy_above_hull_meV_per_atom": 42, "magnetic_order": "none"}, "notes_on_the_results": {"notes": ["Aligned by the mean electrostatic potential, HSE06's valence-band top lies 0.21 eV below r²SCAN's, and its conduction-band bottom 0.05 eV above r²SCAN's, whose gap is 1.13 eV with the supercell's settings. These values leave out spin–orbit coupling, which hardly changes the ground state's gap. Unless it is said below, a deep level stays put while those edges move, so its depth changes by that edge's shift.", "At a charge of +1, 0 and −1 the hole has a wide orbital made of the band's own states, so that hole's energy is counted from the valence-band top, and moves with it from r²SCAN to HSE06.", "At a charge of −1, its 2 nearest S (at first 2.56 to 2.61 Å away) move about 0.15 Å inwards, and its 2 nearest Au (at first 2.64 Å away) move by under 0.05 Å on average. At a charge of 0, with one unpaired electron and 41% of the atoms' spin on one Au and one S, its 2 nearest S (at first 2.56 to 2.61 Å away) move by up to 0.7 Å inwards, and its 2 nearest Au (at first 2.64 Å away) move by up to 0.1 Å outwards and 0.2 Å inwards. At a charge of +1, its 2 nearest S (at first 2.56 to 2.61 Å away) move by up to 0.7 Å inwards, and its 2 nearest Au (at first 2.64 Å away) move by up to 0.2 Å outwards and 0.2 Å inwards.", "These energies put the crystal 42 meV per atom above its competing phases of other formulas, so it is taken as level with them, which narrows the chemical potentials' range or fixes them.", "The following capture's numbers are only for information, and aren't settled, since a carrier has a wide orbital, which so small a cell confines. At a charge of −1 the defect can capture a hole from the valence-band top, which frees 0.94 eV. The atoms then move, by 16.8 amu^½ Å in mass-weighted distance, and give 0.12 eV to phonons, so the emission peaks at 0.82 eV. Of that relaxation, 0.04 eV is the correction for the cell's size, mostly for the ions' polarisation beyond it. The motion and its forces are only those within the cell. By the forces that set off that motion, the phonons' mean energy is 23 meV, and so the Huang–Rhys factor is 5.2. That makes the band 0.12 eV wide at half its height in the cold, and 0.19 eV at 300 K. The two states' parabolas cross 1.4 eV up, which is the classical barrier to capture without light. Any error in HSE06's gap passes into these energies.", "Not every starting structure settled in the search for a distortion that traps a hole at a charge of −1, so a lower state at a charge of 0 may have been missed.", "A separate search, for the crystal's doping limits, found this defect lower, with a formation energy at the valence-band top of 4.80 eV at a charge of −2. So which charges are stable isn't settled, nor is any level or energy that this undercuts. With the Fermi level at the valence-band top, S on In's site and a distant vacancy of S together cost 0.7 eV less, so there this vacancy may turn into such a pair.", "These numbers aren't settled, and are only for information. The charges that came out stable are +1, 0 and −1. Counted from the valence-band top, the runs put the level (0/−1) at 0.94 eV. In mid-gap the formation energy came out at 3.58 eV."], "on_the_method": {"known_error": "This sort of defect wasn't checked systematically, but donors' levels deeper than 0.1 eV were 0.4 eV from measured ones on average, and anion vacancies' 0.6 eV; formation energies were 0.5 eV off for Schottky and Frenkel pairs, nearly all in halides, and a like calculation of neutral oxygen vacancies was 0.8 eV off."}}, "run_times": {"this_property": ["Our DFT code, r²SCAN single point (12 atoms, 36 k-points): 12 s on 4 vCPUs (Intel Xeon).", "Our DFT code, HSE06 single point with band energies (12 atoms, 64 k-points, bands at 7 k-points): 3.3 min on 16 vCPUs (AMD EPYC).", "Our DFT code, r²SCAN single point with band energies (12 atoms, 80 k-points, bands at 4 k-points): 20 s on 4 vCPUs (Intel Xeon).", "Our DFT code, r²SCAN DFPT Γ-point phonons, permittivity and Born charges with their ground state (12 atoms, 90 k-points, 7×7×7 k-mesh for the density and further k-points of its own for the field's response): 2.1 min on 16 vCPUs (AMD EPYC).", "pydefect, finite-size charge corrections, 7 runs: 2 s each on 4 vCPUs (AMD EPYC), summing to 14 s.", "Its runs, timed or not, include those on the perfect crystal, and any on an element, but not those behind its hull of competing phases."]}}